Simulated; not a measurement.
{"formula": "Y2ZnS4", "space_group": "Pnma", "property": "point defect", "of": {"defect": "V on Zn's site"}, "method": {"name": "HSE06 supercell at one k-point, with the atoms held where r²SCAN left them after a search in PBEsol, and corrected for its size", "program": "VASP 6.6.1, with our DFT code for the band gap and the permittivities, and pydefect 0.10.1 for the correction", "known_error": "Twelve levels of V to Ni in five semiconductors, none an oxide or halide, lay 0.2 eV too near the valence band on average and up to 0.75."}, "notes": ["Charges from +3 to −3 were calculated, in a supercell of 56 atoms whose images lie 10.1 Å apart. There, at one mean-value k-point, away from Γ, VASP relaxed 36 defect structures with PBEsol, and then, with r²SCAN, the best at each charge that the defect held. A relaxation stops, often at its first step in the second functional, once it is predicted to gain under 4 meV more in the first or 8 meV in the second, and that gain is counted. One that runs out of steps may have up to 50 meV left. The size correction (after Kumagai and Oba) uses a static permittivity of 11.8 to 14.0 by axis.", "Where V has a partly filled d or f shell, its levels are less sure, since its structures and spins come from semilocal functionals, and a hybrid too can misplace such a shell.", "Only the nearest neighbours are listed, so longer bonds may be left out.", "The remaining notes are on the crystal's structure and ground state.", "The gap in r²SCAN is typically 20 to 30% too narrow, by our tests."], "caution": "Some of these results are doubtful; see the notes after them.", "structure": {"cell": {"a": 13.518, "b": 7.892, "c": 6.306}, "sites": [["Y", "4a", 0, 0, 0], ["Y", "4c", 0.2336, 0.25, 0.4947], ["Zn", "4c", 0.4081, 0.25, 0.912], ["S", "4c", 0.0687, 0.25, 0.7414], ["S", "4c", 0.4096, 0.25, 0.2738], ["S", "8d", 0.1679, 0.5158, 0.2463]], "relaxed_in": "r²SCAN", "starting_structure": "a calculated one from the Materials Project"}, "values": {"host_band_gap_eV": 3.38, "stable_charges": [2, 1, 0, -1], "transition_levels": [{"charges": "+2/+1", "above_valence_band_eV": 0.37, "below_conduction_band_eV": 3.01}, {"charges": "+1/0", "above_valence_band_eV": 1.88, "below_conduction_band_eV": 1.5}, {"charges": "0/-1", "above_valence_band_eV": 3.26, "below_conduction_band_eV": 0.13}]}, "ground_state": {"method": "r²SCAN", "program": "our DFT code", "energy_above_hull_meV_per_atom": 17, "magnetic_order": "none"}, "notes_on_the_results": {"notes": ["VASP then ran HSE06 on seven of the defect's structures and on the perfect cell, with the atoms held. Those are the states that were stable in r²SCAN or might become so, with any other spin that lay lowest in PBEsol but that neither of the two could hold, and the hybrid hasn't tested any other charge. The valence-band top is the perfect cell's highest level, moved by r²SCAN's step from its k-point to the true top, and the gap of 3.4 eV is HSE06's by our DFT code.", "As the Fermi level rises through the gap, the defect's charge goes from +2 to +1, then 0, then −1. (+2/+1) lies 0.37 eV above the valence-band top and 3.01 eV below the conduction-band bottom. (+1/0) lies 1.88 eV above the valence-band top and 1.50 eV below the conduction-band bottom. (0/−1) lies 3.26 eV above the valence-band top and 0.13 eV below the conduction-band bottom.", "Counting from the valence-band top, the study from r²SCAN's energies, in the same gap, has (+3/+2) at 0.30 eV; (+2/+1) at 0.66 eV; (+1/0) at 1.98 eV; (0/−1) at 3.14 eV.", "At a charge of +2, with one unpaired electron and 88% of the atoms' spin on one V, it has 4 S at 2.23 Å, where Zn had 4 S at 2.28 to 2.38 Å. At a charge of +1, with two unpaired electrons and 94% of the atoms' spin on one V, it has 4 S at 2.31 Å, where Zn had 4 S at 2.28 to 2.38 Å. At a charge of 0, with three unpaired electrons and 93% of the atoms' spin on one V, it has 4 S at 2.39 Å, where Zn had 4 S at 2.28 to 2.38 Å. At a charge of −1, with four unpaired electrons and 84% of the atoms' spin on one V, it has 4 S at 2.42 Å, where Zn had 4 S at 2.28 to 2.38 Å.", "In HSE06 some of the charge is in a band at a charge of −3, so that state is left out.", "HSE06 often makes so wide a gap too narrow, by a few tenths of an eV or, in the widest, by over 2 eV, so levels may lie further from one edge or both than is given, and one just inside the true gap may be missed.", "The remaining notes are on the crystal's structure and ground state.", "Learned potentials relaxed some other structures of this formula and put them higher, and DFT didn't calculate them, so one may still be lower."]}, "run_times": {"this_property": ["Our DFT code, r²SCAN single point (28 atoms, 18 k-points): 12 s on 4 vCPUs (AMD EPYC 9R45).", "Our DFT code, HSE06 single point (28 atoms, 18 k-points): 1.9 min on 32 vCPUs (AMD EPYC).", "Our DFT code, r²SCAN single point with band energies (28 atoms, 32 k-points, bands at 4 k-points): 35 s on 4 vCPUs (Intel Xeon 6975P-C).", "Our DFT code, r²SCAN DFPT Γ-point phonons, permittivity and Born charges with their ground state (28 atoms, 24 k-points, further k-points of its own for the field's response): 6.5 min on 16 vCPUs (AMD EPYC).", "pydefect, finite-size charge corrections, 45 runs: 2 to 4 s each on 4 vCPUs, summing to 97 s.", "Its runs, timed or not, include those on the perfect crystal, and the semilocal search for the defect's structures."]}}